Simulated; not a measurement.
{"property": "binding energies and charge levels of a defect pair", "host": "wurtzite GaN", "formula": "GaN", "space_group": "P6_3mc", "defect": "C on a site of Ga next to a vacancy of N", "symbol": "C_Ga–v_N", "method": "The defects' values and the gaps are calculated by DFT, and not measured. The main ones are the hybrid HSE06's, with r²SCAN's beside them where those were obtained. The program is the DFT code, a plane-wave PAW code, at 420 eV, with one mean-value k-point in each supercell. In every functional the cell is held at r²SCAN's lattice, and the host's sites and the distances between them are r²SCAN's. At each charge r²SCAN relaxed many starts in the small cell (sites, bonds made or broken, spins and random moves), and the best of those in the main cell. HSE06 then relaxed the best few at the charges that might be stable, with further starts where a carrier might settle on one atom. Charged cells have Kumagai and Oba's correction (Phys. Rev. B 89, 195205), by our own code, with the static permittivity. Band edges are the perfect crystal's in the same functional, a hybrid's from a coarse mesh plus r²SCAN's change to a fine one, and they aren't shifted to the measured gap. As a check of the size, r²SCAN's lowest structures were relaxed again in the large cell. There is no spin–orbit coupling, dispersion term or vibrational energy. Each run's spin is collinear and fixed. Open shells with no net spin were tried only on dangling bonds in a covalent crystal, or where some moments had turned over by themselves. Holes on separate anions were mostly tried only with parallel spins, so their net spin is undecided.", "known_error": "Against 60 measured levels of pairs, most of them in Si and none a deep one in an oxide, this method's HSE06 missed by 0.09 eV on average and by at most 0.42, so close levels or spins may be in the wrong order, and 14 of the 60 came out metastable or at or beyond a band's edge. Against 18 measured binding energies HSE06 missed by 0.21 eV on average and by at most 0.74, nearly always binding too strongly. Other functionals' values weren't checked against measurements. Levels in wide-gap oxides and nitrides are probably less sure, since they move with the share of exact exchange. The large cell moved about 95% of r²SCAN's levels and bindings by 0.09 eV or less, though it tends to move a layered host's further. Searching 61 defects again, with three times the random moves, found a lower state in HSE06 for 5 of them, by 0.2 to 0.5 eV, and at 7 of 183 stable charges.", "definitions": "The two parts are nearest neighbours of their kinds of site, and an interstitial lies beside its partner or on an atom beside it. A binding energy is the separate parts' energy less the pair's, so it's positive where they attract. At a fixed charge the parts share it in the cheapest way that their counted states allow, which may leave a hole (h⁺) or an electron (e⁻) to the crystal. At a given Fermi level each has its own stable charge, and electrons come and go at that level. A neutral defect is the lowest of its neutral state and its charged ones with their carriers given to the crystal, at the band's edge or self-trapped. Each charge has the lowest sites, shape and spin that were found for it, so a level may join states on unlike sites. Levels are thermodynamic. Stable charges, structures and unlabelled values are HSE06's. A level at or just beyond an edge is of a localised state, and may lie inside the real gap, above all where HSE06's is too narrow. Another functional's values are for the same charges, from its own valence band, and may lie outside its own gap. They're left out where no such state was obtained in it, or its lowest isn't counted. A state isn't counted if a carrier has over 30% of its weight spread on the far half of the atoms, so shallow, hydrogen-like levels are missing, and such a donor or acceptor shows as charged across the gap. Nor is one in which the host breaks down at an extreme charge, by joining its anions with more holes than the parts bring or by further atoms leaving their sites, though most that have a milder charge's shape do count, as do most pairs with v_O at +2. Such states weren't searched in full. A state's energy is its cell's less the perfect cell's, with its electrons exchanged at the valence band's top and no reservoir for its atoms. Its nearest atoms are in Å from its middle. An atom's moment is the spin in its share of the cell, which can be a neighbour's dangling bond's. A small v is a vacancy.", "notes_with_values_in_HSE06_unless_they_name_another_method": ["Some of these results are doubtful; see the notes after them."], "band_gap_eV": {"HSE06": 3.2, "r2SCAN": 2.35}, "binding_energies": {"at_fixed_charge": [{"reaction": "C_Ga(+1) + v_N(+3) → C_Ga–v_N(+4)", "binding_eV": {"HSE06": 1.16, "r2SCAN": 1.15, "r2SCAN_in_the_large_cell": 1.11}}, {"reaction": "C_Ga(+1) + v_N(+1) → C_Ga–v_N(+2)", "binding_eV": {"HSE06": 1.06, "r2SCAN": 1.11, "r2SCAN_in_the_large_cell": 1.11}}, {"reaction": "C_Ga(+1) + v_N(0) → C_Ga–v_N(+1)", "binding_eV": {"HSE06": 1.83, "r2SCAN": 1.83, "r2SCAN_in_the_large_cell": 1.86}}, {"reaction": "C_Ga(+1) + v_N(-1) → C_Ga–v_N(0)", "binding_eV": {"HSE06": 1.84, "r2SCAN": 1.87, "r2SCAN_in_the_large_cell": 1.94}}], "by_fermi_level_in_HSE06": [{"fermi_level": "the valence band's top", "reaction": "C_Ga(+2) + v_N(+3) + e⁻ → C_Ga–v_N(+4)", "binding_eV": {"HSE06": 1.01}}, {"fermi_level": "mid-gap", "reaction": "C_Ga(+1) + v_N(+1) → C_Ga–v_N(+2)", "binding_eV": {"HSE06": 1.06}}, {"fermi_level": "the conduction band's bottom", "reaction": "C_Ga(+1) + v_N(0) + e⁻ → C_Ga–v_N(0)", "binding_eV": {"HSE06": 1.85}}], "between_neutral_defects_in_HSE06": {"binding_eV": {"HSE06": 1.85}, "with_their_carriers_in_the_crystal": ["C_Ga(+1)"]}, "further_apart_in_r2SCAN": {"charge": 4, "about": "Some pairings beyond nearest neighbours, on the nearest pair's kinds of site, each relaxed once at its spin, with no search. A negative energy means that it's bound more strongly.", "pairings": [{"sites_apart_Å": 3.74, "energy_above_the_nearest_pair_eV": {"r2SCAN": 2.06}}, {"sites_apart_Å": 4.54, "energy_above_the_nearest_pair_eV": {"r2SCAN": 1.87}}, {"sites_apart_Å": 4.54, "energy_above_the_nearest_pair_eV": {"r2SCAN": 1.88}}]}}, "stable_charges_in_HSE06": [4, 2, 1, 0], "charge_transition_levels": [{"transition": "(+4/+2)", "above_valence_band_eV": {"HSE06": 0.48, "r2SCAN": -0.12, "r2SCAN_in_the_large_cell": -0.13}, "below_conduction_band_in_HSE06_eV": 2.72}, {"transition": "(+2/+1)", "above_valence_band_eV": {"HSE06": 2.32, "r2SCAN": 1.7, "r2SCAN_in_the_large_cell": 1.68}, "below_conduction_band_in_HSE06_eV": 0.88}, {"transition": "(+1/0)", "above_valence_band_eV": {"HSE06": 3.18, "r2SCAN": 2.57, "r2SCAN_in_the_large_cell": 2.52}, "below_conduction_band_in_HSE06_eV": 0.02}], "levels_of_metastable_charges_between": [{"transition": "(+4/+3)", "above_valence_band_eV": {"HSE06": 0.59, "r2SCAN": -0.04}, "below_conduction_band_in_HSE06_eV": 2.61}, {"transition": "(+3/+2)", "above_valence_band_eV": {"HSE06": 0.37, "r2SCAN": -0.19}, "below_conduction_band_in_HSE06_eV": 2.83}], "levels_at_or_just_beyond_an_edge_in_HSE06": [{"transition": "(0/-1)", "above_valence_band_eV": {"HSE06": 3.22, "r2SCAN": 2.52, "r2SCAN_in_the_large_cell": 2.62}, "below_conduction_band_in_HSE06_eV": -0.02}], "parts_alone": {"C_Ga": {"stable_charges_in_HSE06": [2, 1], "charge_transition_levels": [{"transition": "(+2/+1)", "above_valence_band_eV": {"HSE06": 0.16, "r2SCAN": -0.27, "r2SCAN_in_the_large_cell": -0.27}, "below_conduction_band_in_HSE06_eV": 3.04}]}, "v_N": {"stable_charges_in_HSE06": [3, 1, 0], "charge_transition_levels": [{"transition": "(+3/+1)", "above_valence_band_eV": {"HSE06": 0.43, "r2SCAN": -0.14, "r2SCAN_in_the_large_cell": -0.13}, "below_conduction_band_in_HSE06_eV": 2.77}, {"transition": "(+1/0)", "above_valence_band_eV": {"HSE06": 3.09, "r2SCAN": 2.42, "r2SCAN_in_the_large_cell": 2.42}, "below_conduction_band_in_HSE06_eV": 0.11}], "levels_of_metastable_charges_between": [{"transition": "(+3/+2)", "above_valence_band_eV": {"HSE06": 0.47, "r2SCAN": -0.13, "r2SCAN_in_the_large_cell": -0.11}, "below_conduction_band_in_HSE06_eV": 2.73}, {"transition": "(+2/+1)", "above_valence_band_eV": {"HSE06": 0.38, "r2SCAN": -0.15, "r2SCAN_in_the_large_cell": -0.14}, "below_conduction_band_in_HSE06_eV": 2.81}], "levels_at_or_just_beyond_an_edge_in_HSE06": [{"transition": "(0/-1)", "above_valence_band_eV": {"HSE06": 3.19, "r2SCAN": 2.61, "r2SCAN_in_the_large_cell": 2.61}, "below_conduction_band_in_HSE06_eV": 0.01}]}}, "states": [{"method": "HSE06", "charge": 4, "stable_for_fermi_levels_eV": [0.0, 0.48], "net_spin_μB": 0, "structure": "One C lies 0.57 Å from a 4-fold site of Ga, with 3 N at 1.40 to 1.41 Å. A 4-fold site of N is empty, 2.51 Å from the C.", "energy_eV": {"HSE06": 3918.248}, "of_which_Kumagai_Oba_correction_eV": 1.939, "nearest_atoms": ["C 1.03 0.59 0.41", "N 1.87 -0.33 -0.24", "N 0.65 1.78 -0.24", "N 0.71 0.41 1.77", "Ga -2.97 0.51 0.35", "Ga -1.04 -2.84 0.35", "Ga -1.06 -0.61 -2.87"], "next_state_found": {"method": "HSE06", "higher_by_eV": {"HSE06": 0.25}, "net_spin_μB": 0, "structure": "One C lies 0.52 Å from a 4-fold site of Ga, with 3 N at 1.41 Å. A 4-fold site of N is empty, 2.47 Å from the C."}}, {"method": "HSE06", "charge": 3, "stable_for_fermi_levels_eV": null, "net_spin_μB": 1, "structure": "One C lies 0.58 Å from a 4-fold site of Ga, with 3 N at 1.40 to 1.41 Å. A 4-fold site of N is empty, 2.53 Å from the C. Its largest moments, in μB, are 0.22 on Ga, 0.21 on Ga and 0.15 on Ga.", "energy_eV": {"HSE06": 3918.838}, "of_which_Kumagai_Oba_correction_eV": 1.004}, {"method": "HSE06", "charge": 2, "stable_for_fermi_levels_eV": [0.48, 2.32], "net_spin_μB": 0, "structure": "One C lies 0.60 Å from a 4-fold site of Ga, with 3 N at 1.39 to 1.41 Å. A 4-fold site of N is empty, 2.55 Å from the C.", "energy_eV": {"HSE06": 3919.204}, "of_which_Kumagai_Oba_correction_eV": 0.367, "nearest_atoms": ["C 1.04 0.60 0.41", "N 0.75 0.43 1.76", "N 0.67 1.80 -0.24", "N 1.89 -0.32 -0.24", "Ga -2.59 0.21 0.15", "Ga -1.11 -2.36 0.15", "Ga -1.11 -0.65 -2.31"]}, {"method": "HSE06", "charge": 1, "stable_for_fermi_levels_eV": [2.32, 3.18], "net_spin_μB": 1, "structure": "One C lies 0.38 Å from a 4-fold site of Ga, with 3 N at 1.48 to 1.49 Å. A 4-fold site of N is empty, 2.33 Å from the C. Its largest moments, in μB, are 0.62 on C.", "energy_eV": {"HSE06": 3921.522}, "of_which_Kumagai_Oba_correction_eV": 0.031, "nearest_atoms": ["C 0.00 0.00 -1.17", "N 1.26 0.73 -1.44", "N -1.26 0.73 -1.44", "N 0.00 -1.46 -1.44", "Ga -1.48 0.86 1.85", "Ga 0.01 -1.72 1.85", "Ga 1.49 0.86 1.85"], "next_state_found": {"method": "HSE06", "higher_by_eV": {"HSE06": 0.05}, "net_spin_μB": 1, "structure": "One C lies 0.42 Å from a 4-fold site of Ga, with 3 N at 1.48 to 1.49 Å. A 4-fold site of N is empty, 2.36 Å from the C. Its largest moments, in μB, are 0.61 on C."}}, {"method": "HSE06", "charge": 0, "stable_for_fermi_levels_eV": [3.18, 3.2], "net_spin_μB": 0, "structure": "One C lies on a 4-fold site of Ga, with 3 N at 1.57 to 1.58 Å. A 4-fold site of N is empty, 2.10 Å from the C.", "energy_eV": {"HSE06": 3924.702}, "of_which_Kumagai_Oba_correction_eV": 0, "nearest_atoms": ["C 0.00 0.00 -1.05", "N 1.29 0.75 -1.56", "N -1.29 0.74 -1.56", "N 0.00 -1.49 -1.56", "Ga -1.43 0.83 1.73", "Ga 0.01 -1.67 1.73", "Ga 1.45 0.83 1.73"], "next_state_found": {"method": "HSE06", "higher_by_eV": {"HSE06": 0.04}, "net_spin_μB": 0, "structure": "One C lies 0.97 Å from a 4-fold site of Ga, with 2 N at 1.39 to 1.40 Å. A 4-fold site of N is empty, 2.12 Å from the C."}}, {"method": "HSE06", "charge": -1, "stable_for_fermi_levels_eV": null, "net_spin_μB": 1, "structure": "One C lies 0.89 Å from a 4-fold site of Ga, with 2 N at 1.49 to 1.50 Å and 1 Ga at 2.22 Å. A 4-fold site of N is empty, 1.99 Å from the C. Its largest moments, in μB, are 0.70 on C.", "energy_eV": {"HSE06": 3927.923}, "of_which_Kumagai_Oba_correction_eV": 0.296}, {"method": "HSE06", "charge": -2, "stable_for_fermi_levels_eV": null, "net_spin_μB": 0, "structure": "One N lies between the sites, with 1 C at 1.27 Å, 2 Ga at 2.01 to 2.09 Å and 2 N at 2.36 to 2.61 Å. One C lies 0.90 Å from a 4-fold site of Ga, with 2 N at 1.27 to 1.43 Å. A 4-fold site of N is empty, 1.71 Å from the N and 2.55 Å from the C. A 4-fold site of N is empty, 1.76 Å from the N and 1.78 Å from the C. The two empty sites are 3.18 Å apart. Those two atoms are 1.27 Å apart.", "energy_eV": {"HSE06": 3931.724}, "of_which_Kumagai_Oba_correction_eV": 0.881}], "search": {"charges_tried": [-2, -1, 0, 1, 2, 3, 4, 5, 6], "r2SCAN_relaxations_in_the_small_cell": 477, "r2SCAN_relaxations_in_the_main_cell": 60, "HSE06_relaxations": 25}, "host_crystal": {"lattice": "relaxed in r²SCAN", "primitive_cell_Å": ["3.1830 0.0000 0.0000", "-1.5915 2.7566 0.0000", "0.0000 0.0000 5.1833"], "atoms_Å": ["Ga 0.0000 1.8377 0.0001", "Ga 1.5915 0.9189 2.5917", "N 0.0000 1.8377 1.9530", "N 1.5915 0.9189 4.5447"], "static_permittivity_in_r2SCAN_xx_yy_zz": [9.6, 9.6, 10.6], "supercells": {"small": {"atoms": 72, "nearest_image_Å": 9.9}, "main": {"atoms": 156, "nearest_image_Å": 12.6, "matrix": [[3, -1, 1], [-2, -3, 2], [1, -2, -2]], "k_point": [0.23, 0.27, 0.25]}, "large": {"atoms": 312, "nearest_image_Å": 16.4}}}, "notes_on_the_results": {"notes_with_values_in_HSE06_unless_they_name_another_method": ["In r²SCAN, at some Fermi levels, the atoms of C_Ga–v_N are lower as another defect of charge -2, which isn't counted. There: One C lies on a 4-fold site of N, with 3 Ga at 1.94 to 1.95 Å. A 4-fold site of Ga is empty, 2.09 Å from the C."]}, "run_times": ["search of many r²SCAN relaxations, four at a time, in the small cell, 14 runs (71 to 72 atoms): 584 to 1,591 s each on 16 vCPUs (AMD EPYC).", "r²SCAN relaxation, in the main cell, 66 runs: 49 to 275 s each on 8 vCPUs (AMD EPYC).", "HSE06 band edges, in the primitive cell (4 atoms): 11 s on 32 vCPUs (AMD EPYC).", "r²SCAN band edges, in the primitive cell, 2 runs (4 atoms): 6 to 9 s each on 32 vCPUs (AMD EPYC).", "HSE06 relaxation, in the main cell, 26 runs: 6 to 13 s each on one H100.", "r²SCAN relaxation, in the large cell: 58 s on 32 vCPUs (AMD EPYC).", "r²SCAN relaxation, in the large cell, 5 runs: 6 to 10 s each on one H100."]}